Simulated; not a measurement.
{"formula": "Fe4Ni3Pd", "space_group": "Pmma", "property": "band gap", "method": {"name": "HSE06, without phonons or spin–orbit coupling", "program": "dft", "known_error": "In our tests HSE06 closed several narrow gaps, of up to 0.3 eV, and an optical one of 0.75 eV. A zero can also be false where the real crystal has a lower symmetry."}, "notes": ["The remaining notes are on the crystal's structure and ground state.", "r²SCAN puts the magnetic metals Cr, Fe and Co too low in energy beside many of their compounds, so one that has been made can seem unstable, most of all where that element is among its competing phases.", "r²SCAN can give a metal moments that are too large, or that the real one lacks, and can choose the wrong order."], "values": {"band_gap_eV": 0.0}, "structure": {"cell": {"a": 8.343, "b": 5.14, "c": 4.42}, "sites": [["Fe", "4g", 0, 0.2399, 0], ["Fe", "4k", 0.25, 0.2383, 0.3373], ["Ni", "2c", 0, 0, 0.5], ["Ni", "2e", 0.25, 0, 0.8342], ["Ni", "2f", 0.25, 0.5, 0.8556], ["Pd", "2d", 0, 0.5, 0.5]], "relaxed_in": "r²SCAN", "starting_structure": "a calculated one from the Alexandria database"}, "ground_state": {"method": "r²SCAN", "program": "dft", "energy_above_hull_meV_per_atom": 47, "band_gap_eV": 0.0, "magnetic_order": "ferromagnetic"}, "notes_on_the_results": {"notes": ["Neither spin has a gap at the Fermi level in HSE06.", "HSE06's result is from a start with a U on the d or f orbitals (but none in the result), which ends 5 meV per atom below the usual start, with no atom moved."]}, "run_times": {"this_property": ["HSE06 single point with band energies, 2 runs (16 atoms, 72 k-points, bands at 12 k-points, spin-polarised): 3.8 to 4.0 min each on 16 vCPUs (Intel Xeon).", "HSE06 single point (16 atoms, 72 k-points, spin-polarised): 2.6 min on 16 vCPUs (Intel Xeon).", "Together these used 2.8 vCPU-hours."]}}